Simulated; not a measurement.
{"formula": "CuHg2AlS4", "space_group": "I-4", "property": "point defect", "of": {"defect": "Hg vacancy", "site": ["Hg", "2c", 0, 0.5, 0.25]}, "method": {"name": "r²SCAN supercell at one k-point, searched from several starting structures in PBEsol, corrected for its size, and set against HSE06's band edges", "program": "VASP 6.6.1, with our DFT code for the band edges and the permittivity, and pydefect 0.10.1 for the correction"}, "notes": ["At a charge of 0 or above, the vacancy's holes can bond the anions around it in many ways. So further starting structures brought those anions together, or moved one towards the empty site. The most promising new structures, if any, were also relaxed in r²SCAN, and count where it finds them clearly lower. A still lower one isn't ruled out.", "The remaining notes are on the crystal's structure and ground state.", "r²SCAN puts Cu's and Ag's filled d levels too high, so such a compound's gap is typically 0.6 to 1.1 eV too narrow, and can close."], "caution": "Some of these results are doubtful; see the notes after them.", "structure": {"cell": {"a": 5.648, "c": 10.938}, "sites": [["Cu", "2a", 0, 0, 0], ["Hg", "2b", 0, 0, 0.5], ["Hg", "2c", 0, 0.5, 0.25], ["Al", "2d", 0, 0.5, 0.75], ["S", "8g", 0.2057, 0.2531, 0.8745]], "relaxed_in": "r²SCAN", "starting_structure": "a calculated one from the Alexandria database"}, "values": {"host_band_gap_eV": 1.33, "stable_charges": [0, -1, -2], "transition_levels": [{"charges": "0/-1", "above_valence_band_eV": 0.23, "below_conduction_band_eV": 1.1}, {"charges": "-1/-2", "above_valence_band_eV": 0.24, "below_conduction_band_eV": 1.1}], "formation_energy_with_fermi_level_at_valence_band_top_eV": {"+2": 2.0, "+1": 2.01, "0": 1.89, "-1": 2.12, "-2": 2.36}, "formation_energy_with_fermi_level_in_mid_gap_eV": 1.02, "growth_for_these_energies": {"favours_the_defect": "most", "chemical_potentials_from_elements_at_0_K_eV": {"Hg": -0.48}, "in_equilibrium_with": ["the phases into which the crystal would decompose, in its place", "elemental S", "solid HgS from the Materials Project"]}, "opposite_growth": {"chemical_potentials_from_elements_at_0_K_eV": {"Hg": 0.0}, "in_equilibrium_with": ["the phases into which the crystal would decompose, in its place", "elemental Hg"], "adds_to_formation_energy_eV": 0.48}, "unpaired_electrons": {"0": 0, "-1": 1, "-2": 0}}, "ground_state": {"method": "r²SCAN", "program": "our DFT code", "energy_above_hull_meV_per_atom": 16, "magnetic_order": "none"}, "notes_on_the_results": {"notes": ["Charges from +2 to −2 were calculated, in a supercell of 48 atoms whose images lie 10.5 Å apart. There, at one mean-value k-point, away from Γ, VASP relaxed 25 defect structures with PBEsol, and then, with r²SCAN, the best at each charge that the defect held. A relaxation stops, often at its first step in the second functional, once it is predicted to gain under 4 meV more in the first or 8 meV in the second, and that gain is counted. One that runs out of steps may have up to 50 meV left. The size correction (after Kumagai and Oba) uses a static permittivity of 14.1 to 19.0 by axis, from our DFT code's perturbation theory with r²SCAN. That functional gives this crystal a direct gap of only 0.50 eV, so the permittivity is a rough one, from a coarse k-mesh that avoids the points of high symmetry. Of two sites it is on the one that is lowest at a charge of −2, by 0.11 eV in PBEsol. Its other charges were started only there, and on another site its levels may differ.", "Aligned by the mean electrostatic potential, HSE06's valence-band top lies 0.64 eV below r²SCAN's, and its conduction-band bottom 0.18 eV above r²SCAN's, whose gap is 0.51 eV with the supercell's settings. These values leave out spin–orbit coupling, which narrows the ground state's gap by 0.03 eV. Unless it is said below, a deep level stays put while those edges move, so its depth changes by that edge's shift.", "No positive state was found to be stable in the gap (though the crossing (+2/0) lies only 0.06 eV inside the valence band). At a charge of −1 the hole has a wide orbital made of the band's own states, so that hole's energy is counted from the valence-band top, and moves with it from r²SCAN to HSE06.", "At a charge of −2, its 4 nearest S (at first 2.58 Å away) move about 0.15 Å inwards. At a charge of −1, with one unpaired electron and 58% of the atoms' spin on six Cu, its 4 nearest S (at first 2.58 Å away) move about 0.15 Å inwards. At a charge of 0, one S atom nearby moves 1.2 Å towards the site, and then has 1 S at 2.14 Å and 1 Al at 2.37 Å, while one other S atom moves 0.8 Å towards the site.", "At a charge of +2 it or the atoms near it can rearrange, but the best such structure that was found misses being stable by 0.11 eV where it comes nearest: one S atom nearby moves 3.2 Å, into the empty site, and then has 2 S at 2.08 to 2.40 Å.", "These energies put the crystal 16 meV per atom above its competing phases of other formulas, which is within the functional's error, so it is taken as level with them, which narrows the chemical potentials' range or fixes them.", "The following capture's numbers are only for information, and aren't settled, since a carrier has a wide orbital, which so small a cell confines. At a charge of −1 the defect can capture an electron from the conduction-band bottom, which frees 1.10 eV. The atoms then move, by 1.2 amu^½ Å in mass-weighted distance, and give 0.11 eV to phonons, so the emission peaks at 0.98 eV. Of that relaxation, 0.10 eV is the correction for the cell's size, mostly for the ions' polarisation beyond it. The motion and its forces are only those within the cell. They relax too little within the cell for the phonons' energy to be told from noise, but by a classical estimate the band is 0.18 eV wide at half its height at 300 K. As it came, that energy is 31 meV, for a Huang–Rhys factor of 3.6, which is only for information. The two states' parabolas cross 2.2 eV up, which is the classical barrier to capture without light. Any error in HSE06's gap passes into these energies.", "With the Fermi level less than 0.15 eV below the conduction-band bottom its energy is below zero, so it would form until it had pushed the Fermi level back.", "At a charge of +1, where it isn't stable, the last carriers may be the band's own, which only so small a cell holds near the defect. The charge −1 is stable by only 0.01 eV, which is within this method's error, so it may not be stable at all. Only the nearest neighbours are listed, so longer bonds may be left out."], "on_the_method": {"known_error": "This sort of defect wasn't checked systematically, but donors' levels deeper than 0.1 eV were 0.4 eV from measured ones on average, and anion vacancies' 0.6 eV; formation energies were 0.5 eV off for Schottky and Frenkel pairs, nearly all in halides, and a like calculation of neutral oxygen vacancies was 0.8 eV off."}}, "run_times": {"this_property": ["Our DFT code, r²SCAN single point (8 atoms, 4×4×4 k-mesh): 11 s on 4 vCPUs (Intel Xeon Platinum 8259CL).", "Our DFT code, HSE06 single point with band energies (8 atoms, 5×5×5 k-mesh, bands at 1 k-point): 36 s on 16 vCPUs (AMD EPYC).", "Our DFT code, r²SCAN single point with band energies (8 atoms, 5×5×5 k-mesh, bands at 4 k-points): 7 s on 4 vCPUs (Intel Xeon).", "Our DFT code, r²SCAN DFPT permittivity and Born charges with their ground state (8 atoms, 4×4×4 k-mesh): 10 min on 4 vCPUs (Intel Xeon Platinum 8259CL).", "Our DFT code, r²SCAN DFPT Γ-point phonons with their ground state (8 atoms, 4×4×4 k-mesh): 30 min on 4 vCPUs (Intel Xeon Platinum 8259CL).", "pydefect, finite-size charge corrections, 25 runs: 2 to 5 s each on 4 vCPUs, summing to 67 s.", "Its runs, timed or not, include those on the perfect crystal, and any on an element, but not those behind its hull of competing phases."]}}